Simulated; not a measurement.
{"formula": "Sr3YMg4", "space_group": "P4/mmm", "property": "surface energy and work function", "of": {"face": "(0 0 1)", "terminations": ["Sr, with Mg at 2.17 Å beneath it as cut", "Mg, with Sr at 2.23 Å, Mg at 4.48 Å and Y at 6.19 Å beneath it as cut"]}, "method": {"name": "r²SCAN on a slab", "program": "dft", "known_error": "In our r²SCAN tests on four faces of Fe and Ni, work functions were 0.25 to 1.0 eV too low, and Fe's mean surface energy matched measurement; other magnets' are untested."}, "notes": ["The slab was started in the crystal's magnetic order, and no other was tried at the face.", "The surface stress is rough: in our test on one face of a metal, it went from 0.8 to 1.9 N/m with the mesh and the thickness.", "The cut breaks 24.3 Sr–Mg (3.59 Å) bonds per nm², for the two new faces together.", "The slab's two sides differ, so its energy and stress are their means, and any pair of numbers is in the order of the terminations.", "The slab is bare and stoichiometric. A learned potential (PET-OMat) chose its cut and starting positions, from which r²SCAN relaxed it, with its middle held. A reconstruction may have been missed, and no other thickness was tried."], "caution": "The crystal's structure or ground state is in some doubt; see the notes after the results.", "values": {"mean_surface_energy_J_per_m2": 0.62, "work_function_eV": [2.65, 3.34], "mean_tensile_surface_stress_averaged_over_directions_N_per_m": 0.6, "outer_atoms_move_out_from_slab_middle_A": [{"Sr": -0.09}, {"Mg": 0.04}]}, "structure": {"cell": {"a": 4.054, "c": 16.708}, "sites": [["Sr", "1a", 0, 0, 0], ["Sr", "2g", 0, 0, 0.2632], ["Y", "1b", 0, 0, 0.5], ["Mg", "2h", 0.5, 0.5, 0.1298], ["Mg", "2h", 0.5, 0.5, 0.3978]], "relaxed_in": "r²SCAN", "starting_structure": "a calculated one from the Alexandria database", "slab": {"atoms": 8, "thickness_A": 16.7, "surface_cell": {"a": 4.05, "b": 4.05, "gamma": 90.0}}}, "ground_state": {"method": "r²SCAN", "program": "dft", "energy_above_hull_meV_per_atom": 41, "magnetic_order": "ferromagnetic", "kind_of_order_is_decided_in_this_method": false}, "notes_on_the_results": {"notes": ["Another cut of this face gives 0.63 J/m², as the mean of its two sides.", "The remaining notes are on the crystal's structure and ground state.", "The magnetic order is undecided, since a rougher run with opposed spins, which are slight within the atomic spheres, ended near or below parallel spins and wasn't followed up. DFT often gives a metal weak moments that the real one lacks, so this one's may not be real."]}, "run_times": {"this_property": ["The learned potential PET-OMat, first guess at the structure, which DFT may not use (8 atoms): 11 s on 4 vCPUs (AMD EPYC).", "The learned potential PET-OMat, screening and relaxations of candidate slabs, 3 runs (at most 96 atoms): from 40 s (1 face) to 3.8 min (15 faces) on 16 vCPUs (AMD EPYC), summing to 5.5 min.", "r²SCAN relaxation in a fixed cell, 9 runs (spin-polarised, cell with vacuum): from 17 s (8 atoms, 81 k-points, 3 steps) to 7.2 min (48 atoms, 18 k-points, 5 steps) on 16 vCPUs, summing to 27 min.", "r²SCAN single point, 2 runs (8 atoms, 196 k-points, spin-polarised, cell with vacuum): 2.8 min each on 4 vCPUs (Intel Xeon).", "r²SCAN single point, 10 runs (spin-polarised): from 16 s (8 atoms, 784 k-points) to 8.6 min (24 atoms, 56 k-points, cell with vacuum) on 16 vCPUs, summing to 38 min.", "Together these used 19 vCPU-hours.", "These runs were for 8 cuts of its faces together."]}}